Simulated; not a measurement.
{"formula": "ZrPtGa", "space_group": "P-62m", "property": "optical response and colour of a metal", "method": {"name": "r²SCAN", "program": "dft", "known_error": "In our tests on 21 metals, its reflectance near 633 nm missed the measured one by 4 percentage points in the median, but by 19 to 28 in copper, TiN and AuAl₂, and in an earlier test by 38 in VN."}, "notes": ["The spectrum is that of independent particles, without local fields or spin–orbit coupling. The free electrons' damping isn't calculated, but taken as 0.1 eV. The transitions between bands are smeared by 0.1 eV, and their lifetimes, which would smooth peaks and dips, are left out.", "A reflectance is a flat surface's at normal incidence, and the colour is that of its mirror reflection in daylight. They and ε are means over polarisations. The film is free-standing and has that mean ε, and the sunlight is AM1.5G. The sphere is far smaller than the wavelength, and a value for a range is a mean over photon energy. The dip is the lowest clear local minimum from 390 to 750 nm, and its place is only rough.", "The lowest plasmon is taken as the first energy at which ε₁ rises through zero with an ε₂ under 2, or under 5 if that zero is sharp. The strongest peak of energy loss can lie far higher. Over 8 eV ε₁ often grazes zero, so the plasmon can be many eV wide, and another zero could have counted. Its energy hasn't been tested against measurement.", "The remaining notes are on the crystal's structure and ground state.", "A real form can lie above another if it is made at high pressure or temperature. DFT can also misrank two forms, as r²SCAN puts rutile above anatase, and hcp Co above bcc."], "caution": "Some of these results are doubtful; see the notes after them.", "structure": {"cell": {"a": 7.128, "c": 3.599}, "sites": [["Zr", "3f", 0.3964, 0, 0], ["Pt", "1a", 0, 0, 0], ["Pt", "2d", "1/3", "2/3", 0.5], ["Ga", "3g", 0.7358, 0, 0.5]], "relaxed_in": "r²SCAN", "starting_structure": "a calculated one from the Materials Project"}, "values": {"unscreened_plasma_energy_of_free_electrons_eV": 3.22, "least_unscreened_plasma_energy_over_polarisations_eV": 0.84, "polarisation_of_plasmon_and_onset": "along c", "lowest_plasmon_eV": 15.54, "interband_onset_eV": null, "reflectance_percent": {"450 nm": 49, "550 nm": 58, "633 nm": 53, "650 nm": 52}, "permittivity_at_633_nm": {"ε1": 16, "ε2": 26}, "dip_in_reflectance": {"wavelength_nm": 750, "reflectance_percent": 50}, "interband_ε2": {"0.5 eV": 4.1, "0.75 eV": 10, "1 eV": 22, "1.25 eV": 25, "1.5 eV": 21, "2 eV": 26, "3 eV": 16, "5 eV": 13}, "colour_CIELAB": {"L*": 79, "a*": -4, "b*": 6, "C*": 7}, "sunlight_absorbed_by_an_opaque_piece_percent": 46, "daylight_through_a_10_nm_film_percent": 16, "width_of_hyperbolic_range_eV": 0.53, "absorption_of_a_small_sphere_in_water_um2_per_um3": {"400 to 700 nm": 11, "700 to 1350 nm": 4.1}, "mean_interband_ε2_from_800_to_2500_nm": 18}, "ground_state": {"method": "r²SCAN", "program": "dft", "energy_above_hull_meV_per_atom": 9, "magnetic_order": "none"}, "notes_on_the_results": {"notes": ["The free electrons' plasma energy is 3.22 eV (0.8 across c and 5.4 along c). The plasmon is given for light polarised along c, where the crystal conducts best. That polarisation's ε₁ first rises through zero at 1.06 eV, but with an ε₂ of 13 that is too damped to count as a plasmon. The lowest zero that is sharp, or has little loss, is the plasmon at 15.54 eV.", "Up to 8 eV, the mean ε₂ of the transitions between bands has local peaks of 26 at 1.2 eV, 31 at 2.2 eV and 19 at 3.6 eV. For light polarised along c, the ε₂ of the transitions between bands is already over 1 at 0.3 eV, the lowest energy that is looked at, so no onset is given. A clear window, in which it stays under 1 just above the plasmon, is looked for only where the plasmon lies under 5 eV.", "At 633 nm, depending on the polarisation, it reflects 54% across c and 50% along c, a contrast of 4 points.", "The absorption of a small sphere of it in water has no strong, clear peak between 0.5 and 5 eV, but rises to 40 μm² per μm³ by 5 eV. The sphere's plasmon needs ε₁ near −3.5 and a small ε₂.", "From 0.3 eV, the lowest energy that is looked at, to 0.83 eV the crystal is hyperbolic: ε₁ is negative for one polarisation and positive for another, and in both larger in size than ε₂. The loss matters least at 0.56 eV, where ε is 38 + 5.6i across c and −67 + 19i along c. Its upper end is set by the negative ε₁, and just beyond it ε is −14 + 15i along c.", "Its free electrons move almost only along one direction. Such a metal often opens a gap by a Peierls distortion, which needs a larger cell or less symmetry than the relaxation allows.", "The remaining notes are on the crystal's structure and ground state.", "The crystal lies 9 meV per atom above another structure of this formula, one from the Materials Project in space group P-62c."]}, "run_times": {"this_property": ["r²SCAN single point with independent-particle optics (9 atoms, 432 k-points, 77 empty bands): 24 min on 4 vCPUs (AMD EPYC)."]}}